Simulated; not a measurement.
{"formula": "MnCo3", "space_group": "I4/mmm", "property": "optical response and colour of a metal", "method": {"name": "r²SCAN", "program": "dft", "known_error": "In our tests on 21 metals, its reflectance near 633 nm missed the measured one by 4 percentage points in the median, but by 19 to 28 in copper, TiN and AuAl₂, and in an earlier test by 38 in VN."}, "notes": ["The spectrum is that of independent particles, without local fields or spin–orbit coupling. The free electrons' damping isn't calculated, but taken as 0.1 eV. The transitions between bands are smeared by 0.1 eV, and their lifetimes, which would smooth peaks and dips, are left out.", "A reflectance is a flat surface's at normal incidence, and the colour is that of its mirror reflection in daylight. They and ε are means over polarisations. The film is free-standing and has that mean ε, and the sunlight is AM1.5G. The sphere is far smaller than the wavelength, and a value for a range is a mean over photon energy.", "These are the figures of the magnetic order that is given, and can change much with that order. The plasma energy and colour can be far off if the moments are false.", "The lowest plasmon is taken as the first energy at which ε₁ rises through zero with an ε₂ under 2, or under 5 if that zero is sharp. The strongest peak of energy loss can lie far higher.", "The remaining notes are on the crystal's structure and ground state.", "r²SCAN puts the magnetic metals Cr, Fe and Co too low in energy beside many of their compounds, so one that has been made can seem unstable, most of all where that element is among its competing phases.", "r²SCAN can give a metal moments that are too large, or that the real one lacks, and can choose the wrong order."], "caution": "The crystal's structure or ground state is in some doubt; see the notes after the results.", "values": {"unscreened_plasma_energy_of_free_electrons_eV": 5.13, "least_unscreened_plasma_energy_over_polarisations_eV": 4.76, "polarisation_of_plasmon_and_onset": "across c", "lowest_plasmon_eV": 7.4, "interband_onset_eV": null, "reflectance_percent": {"450 nm": 57, "550 nm": 58, "633 nm": 62, "650 nm": 63}, "permittivity_at_633_nm": {"ε1": -7.0, "ε2": 22}, "interband_ε2": {"0.5 eV": 58, "0.75 eV": 51, "1 eV": 41, "1.25 eV": 31, "1.5 eV": 28, "2 eV": 21, "3 eV": 14, "5 eV": 6.8}, "plasmonic_quality_−ε1/ε2_at_633_nm": 0.32, "colour_CIELAB": {"L*": 81, "a*": 2, "b*": 2, "C*": 3}, "sunlight_absorbed_by_an_opaque_piece_percent": 36, "daylight_through_a_10_nm_film_percent": 22, "width_of_hyperbolic_range_eV": 0.0, "absorption_of_a_small_sphere_in_water_um2_per_um3": {"400 to 700 nm": 15, "700 to 1350 nm": 4.4}, "mean_interband_ε2_from_800_to_2500_nm": 42}, "structure": {"cell": {"a": 4.019, "c": 11.407}, "sites": [["Mn", "4e", 0, 0, 0.1256], ["Co", "4c", 0, 0.5, 0], ["Co", "4d", 0, 0.5, 0.25], ["Co", "4e", 0, 0, 0.3763]], "relaxed_in": "r²SCAN", "starting_structure": "a calculated one from the Alexandria database"}, "ground_state": {"method": "r²SCAN", "program": "dft", "energy_above_hull_meV_per_atom": 7, "magnetic_order": "ferromagnetic"}, "notes_on_the_results": {"notes": ["The free electrons' plasma energy is 5.13 eV (5.3 across c and 4.8 along c). The plasmon is given for light polarised across c, where the crystal conducts best. With the transitions between bands, the lowest plasmon lies at 7.40 eV, where that polarisation's ε₁ rises through zero and ε₂, with the free electrons' part, is 2.5. With such a loss a zero counts only if its width is under a fifth of its energy, and this one's width is 1.21 eV. By axis, the lowest plasmons are: 7.40 eV across c and 7.51 eV along c.", "For light polarised across c, the ε₂ of the transitions between bands is already over 1 at 0.3 eV, the lowest energy that is looked at, so no onset is given. A clear window, in which it stays under 1 just above the plasmon, is looked for only where the plasmon lies under 5 eV.", "At 633 nm, depending on the polarisation, it reflects 61% across c and 64% along c, a contrast of 3 points.", "The absorption of a small sphere of it in water has no strong, clear peak between 0.5 and 5 eV, but rises to 77 μm² per μm³ by 5 eV. The sphere's plasmon needs ε₁ near −3.5 and a small ε₂.", "From 7.40 eV to 7.50 eV, ε₁ is negative for one polarisation and positive for another, and that is the widest of several such stretches. But to count as hyperbolic it has to be larger in size than ε₂ in both, and no such range is 0.05 eV wide. Within that stretch it comes nearest at 7.45 eV, where ε is 0.24 + 2.5i across c and −0.24 + 2.5i along c.", "The remaining notes are on the crystal's structure and ground state.", "The crystal's relaxation moved far from the starting structure."]}, "run_times": {"this_property": ["r²SCAN single point with independent-particle optics (8 atoms, 864 k-points, 151 bands, k·p interpolation between the k-points, spin-polarised): 5.3 min on 4 vCPUs (AMD EPYC)."]}}